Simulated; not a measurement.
{"formula": "HfNbSn", "space_group": "I4mm", "property": "magnetic ground state among collinear orders", "method": {"name": "r²SCAN", "program": "dft", "known_error": "On metals with no moment on V to Ni or in an f shell in our tests, it told rightly whether a magnet has a net moment or is an antiferromagnet in 4 of 7, gave moments to 7 of 18 that have no magnetic order, and made weak magnets' moments several times too large. Its competing phases and elements may have used any of our builds. Put on one zero, their energies agreed within 0.13 meV per atom in nine of ten, but about one magnetic run in fifty ended in another state."}, "notes": ["The moments are spins alone, and a site's is that within a sphere whose radius is about 0.4 of its atom's shortest bond.", "The values with spin–orbit coupling rest on a further run, with no atom moved and the spins started along c. All the others leave it out.", "r²SCAN can give a metal moments that are too large, or that the real one lacks, and can choose the wrong order."], "caution": "Some of these results are doubtful; see the notes after them.", "structure": {"cell": {"a": 3.627, "c": 9.291}, "sites": [["Hf", "2a", 0, 0, 0], ["Nb", "2a", 0, 0, 0.3338], ["Sn", "2a", 0, 0, 0.6736]], "relaxed_in": "r²SCAN", "starting_structure": "a calculated one from the Alexandria database"}, "values": {"magnetic_order": "antiferromagnetic", "kind_of_order_is_decided_in_this_method": false, "net_moment_μB_per_formula_unit": 0.0, "site_moments_μB": {"Hf": [0.07, -0.07], "Nb": [0.35, -0.35]}, "with_spin_orbit": {"sizes_of_spin_moments_μB": {"Nb": 0.36}}, "without_it_on_the_same_k_points": {"sizes_of_spin_moments_μB": {"Nb": 0.36}}, "list_of_orders": [{"order": "the ground state's order (spins opposed in none of the Nb–Nb pairs at 3.63 Å and all at 5.31 Å)", "energy_meV_per_magnetic_atom": -3.2}, {"order": "parallel spins", "energy_meV_per_magnetic_atom": 0}, {"order": "spins opposed in 1/4 of the Nb–Nb pairs at 3.63 Å and 3/4 at 5.31 Å (0.2 μB on Nb)", "energy_meV_per_magnetic_atom": 13.4}, {"order": "no moments", "energy_meV_per_magnetic_atom": 24}]}, "ground_state": {"method": "r²SCAN", "program": "dft", "energy_above_hull_meV_per_atom": 94}, "notes_on_the_results": {"notes": ["By their coarse meshes of k-points, the list's energies can be several meV off.", "The crystal lies 94 meV per atom above another structure of this formula, one from Alexandria in space group I4/mmm.", "The magnetic order is undecided, since the lowest states are too close to rank with confidence. One of them has a net moment of 0.6 μB per formula unit, and the values are for another. Spins are parallel out to 5.13 Å, and opposed in all of the Nb–Nb pairs at 5.31 Å and in none at 7.25 Å. The spins form alternating (001) layers, 4.6 Å apart.", "This is the lowest state found from six collinear starts. The list's distances and energies, per Nb, are from rougher runs with fewer k-points, on the structure relaxed from parallel spins. With the full k-points, and relaxed only where that promised a gain, this state lies 1.4 meV per Nb below parallel spins. Relaxing this order promised next to no gain, so its structure is the one to which the parallel start relaxed."]}}